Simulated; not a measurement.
{"formula": "Sc(OH)Br2·5H2O", "space_group": "P-1", "property": "electric field gradients and quadrupole couplings", "method": {"name": "r²SCAN+rVV10", "program": "dft", "known_error": "In our tests on 74 crystals, 83 quadrupole couplings of various elements lay typically 10% from the measured ones, and within 25% four times in five, though small ones can be far off."}, "notes": ["The gradients are for atoms at rest. Vzz is the tensor's principal value of largest size. A coupling is the size of eQVzz/h, for the isotope's tabulated quadrupole moment Q (Stone, IAEA, INDC(NDS)-0833, 2021). A site's number counts its element's sites in the structure's order.", "Our tests had no ²H. Where water or a CH₃, NH₃ or NH₄ group turns, a measured coupling is an average, and can be far smaller.", "The remaining notes are on the crystal's structure and ground state.", "In a crystal of molecules, the gap in r²SCAN+rVV10 was typically 35 to 45% narrower than by G₀W₀ in our tests."], "caution": "Some of these results are doubtful; see the notes after them.", "values": {"sites": {"Sc": {"Vzz_1e21_V_per_m2": 3.34, "asymmetry": 0.36, "isotope": "45Sc", "quadrupole_coupling_size_MHz": 17.8, "highest_NQR_line_MHz": 3.76}, "O1": {"Vzz_1e21_V_per_m2": 10.8, "asymmetry": 0.24, "isotope": "17O", "quadrupole_coupling_size_MHz": 6.66, "highest_NQR_line_MHz": 1.98}, "O2": {"Vzz_1e21_V_per_m2": -14.5, "asymmetry": 0.68, "isotope": "17O", "quadrupole_coupling_size_MHz": 9.0, "highest_NQR_line_MHz": 2.51}, "O3": {"Vzz_1e21_V_per_m2": -15.0, "asymmetry": 0.67, "isotope": "17O", "quadrupole_coupling_size_MHz": 9.28, "highest_NQR_line_MHz": 2.6}, "O4": {"Vzz_1e21_V_per_m2": -14.7, "asymmetry": 0.66, "isotope": "17O", "quadrupole_coupling_size_MHz": 9.09, "highest_NQR_line_MHz": 2.54}, "O5": {"Vzz_1e21_V_per_m2": -15.1, "asymmetry": 0.68, "isotope": "17O", "quadrupole_coupling_size_MHz": 9.36, "highest_NQR_line_MHz": 2.61}, "O6": {"Vzz_1e21_V_per_m2": -14.6, "asymmetry": 0.68, "isotope": "17O", "quadrupole_coupling_size_MHz": 9.04, "highest_NQR_line_MHz": 2.52}, "H1": {"Vzz_1e21_V_per_m2": 3.69, "asymmetry": 0.15, "isotope": "2H", "quadrupole_coupling_size_MHz": 0.255, "highest_NQR_line_MHz": 0.201}, "H2": {"Vzz_1e21_V_per_m2": 3.88, "asymmetry": 0.03, "isotope": "2H", "quadrupole_coupling_size_MHz": 0.268, "highest_NQR_line_MHz": 0.203}, "H3": {"Vzz_1e21_V_per_m2": 3.51, "asymmetry": 0.14, "isotope": "2H", "quadrupole_coupling_size_MHz": 0.242, "highest_NQR_line_MHz": 0.19}, "H4": {"Vzz_1e21_V_per_m2": 3.79, "asymmetry": 0.13, "isotope": "2H", "quadrupole_coupling_size_MHz": 0.262, "highest_NQR_line_MHz": 0.205}, "H5": {"Vzz_1e21_V_per_m2": 3.69, "asymmetry": 0.14, "isotope": "2H", "quadrupole_coupling_size_MHz": 0.255, "highest_NQR_line_MHz": 0.2}, "H6": {"Vzz_1e21_V_per_m2": 3.52, "asymmetry": 0.14, "isotope": "2H", "quadrupole_coupling_size_MHz": 0.243, "highest_NQR_line_MHz": 0.191}, "H7": {"Vzz_1e21_V_per_m2": 3.63, "asymmetry": 0.13, "isotope": "2H", "quadrupole_coupling_size_MHz": 0.251, "highest_NQR_line_MHz": 0.197}, "H8": {"Vzz_1e21_V_per_m2": 3.66, "asymmetry": 0.14, "isotope": "2H", "quadrupole_coupling_size_MHz": 0.253, "highest_NQR_line_MHz": 0.199}, "H9": {"Vzz_1e21_V_per_m2": 3.81, "asymmetry": 0.13, "isotope": "2H", "quadrupole_coupling_size_MHz": 0.263, "highest_NQR_line_MHz": 0.206}, "H10": {"Vzz_1e21_V_per_m2": 3.83, "asymmetry": 0.13, "isotope": "2H", "quadrupole_coupling_size_MHz": 0.265, "highest_NQR_line_MHz": 0.207}, "H11": {"Vzz_1e21_V_per_m2": 3.5, "asymmetry": 0.14, "isotope": "2H", "quadrupole_coupling_size_MHz": 0.242, "highest_NQR_line_MHz": 0.19}, "Br1": {"Vzz_1e21_V_per_m2": -7.47, "asymmetry": 0.92, "Vzz_axis": "at 68° to the line to its nearest atom, an H", "isotope": "79Br", "quadrupole_coupling_size_MHz": 55.8, "highest_NQR_line_MHz": 31.6}, "Br2": {"Vzz_1e21_V_per_m2": 3.09, "asymmetry": 0.92, "Vzz_axis": "at 61° to the line to its nearest atom, an H", "isotope": "79Br", "quadrupole_coupling_size_MHz": 23.1, "highest_NQR_line_MHz": 13.1}}}, "structure": {"cell": {"a": 7.213, "b": 8.293, "c": 8.645, "alpha": 94.16, "beta": 114.64, "gamma": 102.91}, "sites": [["Sc", "2i", 0.1273, 0.1591, 0.1733], ["O", "2i", 0.0269, 0.8998, 0.0929], ["O", "2i", 0.0513, 0.9189, 0.6829], ["O", "2i", 0.0494, 0.6511, 0.8882], ["O", "2i", 0.2953, 0.3572, 0.41], ["O", "2i", 0.3709, 0.3275, 0.1223], ["O", "2i", 0.4037, 0.083, 0.3417], ["H", "2i", 0.0359, 0.5541, 0.8092], ["H", "2i", 0.0455, 0.8223, 0.1739], ["H", "2i", 0.0689, 0.8424, 0.6013], ["H", "2i", 0.1586, 0.0261, 0.7125], ["H", "2i", 0.1875, 0.6762, 0.9892], ["H", "2i", 0.2563, 0.4609, 0.4265], ["H", "2i", 0.3477, 0.3234, 0.5231], ["H", "2i", 0.3849, 0.3068, 0.0155], ["H", "2i", 0.4265, 0.4484, 0.1664], ["H", "2i", 0.4239, 0.9756, 0.3096], ["H", "2i", 0.4545, 0.8392, 0.5877], ["Br", "2i", 0.1169, 0.6826, 0.4084], ["Br", "2i", 0.4691, 0.2522, 0.7923]], "relaxed_in": "r²SCAN+rVV10", "starting_structure": "a measured one from the Crystallography Open Database"}, "ground_state": {"method": "r²SCAN+rVV10", "program": "dft", "energy_above_hull_meV_per_atom": 0, "magnetic_order": "none"}, "notes_on_the_results": {"notes": ["By Löwdin's projections, Br1's p orbital along the axis of Vzz holds 1.92 electrons, and the two across it 1.84 each on average; Br2's p orbital along the axis of Vzz holds 1.85 electrons, and the two across it 1.87 each on average. These counts move charge from anions to cations, so they compare only between sites with like neighbours, and to about 0.03 electron. In our tests an imbalance of under 0.2 electron followed the gradient poorly.", "Where the asymmetry is near 1, Vzz's sign and axis say little."]}, "run_times": {"this_property": ["r²SCAN+rVV10 single point with electric field gradients (40 atoms, 96 k-points): 19 s on 16 vCPUs (AMD EPYC).", "r²SCAN+rVV10 single point (40 atoms, 96 k-points): 26 s on 16 vCPUs (AMD EPYC).", "Together these used 12 vCPU-minutes."]}}